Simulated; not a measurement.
{"formula": "CaVF5", "space_group": "P2_1/c", "property": "band gap", "method": {"name": "HSE06, without phonons or spin–orbit coupling", "program": "dft", "known_error": "In our tests on 44 magnetic insulators of 3d metals, HSE06 missed the measured gap, mostly an edge of absorption, by 0.7 eV on average, and was usually too wide."}, "notes": ["Excitations within a partly filled d shell can absorb light far below this gap.", "Coordinates of k are in the reciprocal axes of the conventional cell.", "The remaining notes are on the crystal's structure and ground state.", "r²SCAN+U can choose the wrong magnetic order, or give one to a crystal that really has none."], "values": {"band_gap_eV": 3.78, "gap_type": "direct", "valence_top_at": "zone-boundary point k = (0.5, 0, 0)", "conduction_bottom_at": "zone-boundary point k = (0.5, 0, 0)", "least_direct_gap_eV": 3.78, "sizes_of_the_largest_moments_within_atomic_spheres_μB": {"V": 1.5}}, "structure": {"cell": {"a": 5.447, "b": 10.133, "c": 7.644, "beta": 110.15}, "sites": [["Ca", "4e", 0.0357, 0.0208, 0.2569], ["V", "4e", 0.3892, 0.2467, 0.5995], ["F", "4e", 0.0984, 0.1219, 0.5562], ["F", "4e", 0.1395, 0.1128, 0.0002], ["F", "4e", 0.3258, 0.6396, 0.3627], ["F", "4e", 0.3553, 0.1934, 0.3403], ["F", "4e", 0.389, 0.6023, 0.803]], "relaxed_in": "r²SCAN+U (U = 1 eV on V)", "starting_structure": "a calculated one from the Alexandria database"}, "ground_state": {"method": "r²SCAN+U", "program": "dft", "energy_above_hull_meV_per_atom": 0, "band_gap_eV": 2.01, "magnetic_order": "antiferromagnetic"}, "notes_on_the_results": {"notes": ["The valence bands are as high at the zone-boundary point k = (0.5, 0.5, 0), to within 0.01 eV."]}, "run_times": {"this_property": ["HSE06 single point with band energies (28 atoms, 24 k-points, bands at 6 k-points, spin-polarised): 2.0 min on 16 vCPUs (AMD EPYC)."]}}